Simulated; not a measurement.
{"formula": "Rb2AcReN4", "space_group": "Pmn2_1", "property": "refractive index and optical absorption", "method": {"name": "r²SCAN by independent particles, moved to HSE06's gap, without excitons, local fields, phonons or spin–orbit coupling", "program": "dft", "known_error": "In our tests on 54 crystals with direct gaps over 1.2 eV, it missed the refractive index measured below the gap by 3% on average, while Abbe numbers were about a quarter too high, and absorption near the edge was often only half the measured."}, "notes": ["If p, d or f levels of Re form a band edge, spin–orbit coupling mixes them, which can brighten a weak or forbidden transition, though not one that parity forbids, and can shrink the spread between polarisations.", "The onsets share the error of HSE06's gap. In our tests on 150 semiconductors to which it gave 1 to 4 eV, HSE06 missed the measured gap by 0.3 eV on average, and was up to about 1 eV too narrow in ionic ones.", "The remaining notes are on the crystal's structure and ground state.", "The gap in r²SCAN is typically 20 to 30% too narrow, by our tests."], "values": {"refractive_index_at_long_wavelengths": 2.17, "electronic_permittivity": 4.73, "refractive_index_at_589_nm": 2.29, "refractive_index_at_589_nm_by_polarisation": {"along a": 2.36, "along b": 2.22, "along c": 2.27}, "birefringence_at_long_wavelengths": 0.109, "birefringence_at_589_nm": 0.142, "abbe_number": 13, "onset_of_direct_absorption_at_1_per_μm_eV": 3.45, "onset_above_band_gap_eV": 0.44, "onset_of_direct_absorption_at_10_per_μm_eV": 3.68, "direct_absorption_at_589_nm_per_μm": 0, "efficiency_of_an_ideal_solar_cell_0.5_μm_thick_by_direct_absorption_percent": 1.6}, "structure": {"cell": {"a": 7.215, "b": 8.221, "c": 5.908}, "sites": [["Rb", "4b", 0.2314, 0.1347, 0], ["Ac", "2a", 0, 0.4054, 0.4782], ["Re", "2a", 0, 0.6692, 0.9526], ["N", "2a", 0, 0.4556, 0.0392], ["N", "2a", 0, 0.6683, 0.6483], ["N", "4b", 0.2137, 0.7722, 0.038]], "relaxed_in": "r²SCAN", "starting_structure": "a calculated one from the Alexandria database"}, "ground_state": {"method": "r²SCAN", "program": "dft", "energy_above_hull_meV_per_atom": 13, "magnetic_order": "none"}, "notes_on_the_results": {"notes": ["Every transition is moved up by 0.65 eV, which makes the least direct gap 3.01 eV, as in HSE06. That is also its band gap.", "The transition across r²SCAN's least direct gap, at Γ, is forbidden or nearly so: its Kane energy 2|p|²/m is under 0.01 eV. The first transition at that point whose mean Kane energy is 1 eV or more lies 1.06 eV higher.", "Direct absorption that is under 1 per μm, but can still matter in a thick piece, begins at the least direct gap of 3.01 eV.", "Some polarisation reaches 1 per μm at 3.40 eV, and at 3.56 eV all of them do, a spread of 0.16 eV. By axis, it is first reached at 3.40 eV along a, 3.56 eV along b and 3.43 eV along c.", "Up to 10 eV, the mean ε₂, smoothed by 0.1 eV, has peaks of 5.9 at 4.8 eV and 5.5 at 7.8 eV.", "Sunlight (AM1.5G) offers 1.8 mA/cm² above the band gap of 3.01 eV, of which a film 500 nm thick on a mirror, with no reflection at its front, absorbs 0.6. With only the radiative loss of a perfect absorber with that gap, a film's efficiency would be 1.6%."]}, "run_times": {"this_property": ["HSE06 single point with band energies (16 atoms, 36 k-points, bands at 6 k-points): 30 s on 32 vCPUs (Intel Xeon).", "r²SCAN single point with independent-particle optics, 2 runs (16 atoms, 48 k-points): 60 s (1 k-point for the optics, 61 empty bands) and 13 min (100 empty bands, k·p interpolation between the k-points) on 4 vCPUs (Intel Xeon).", "Together these used 71 vCPU-minutes."]}}